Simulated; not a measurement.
{"formula": "Mn2FeGaO6", "space_group": "P1", "property": "refractive index and optical absorption", "method": {"name": "r²SCAN+U by independent particles, moved to HSE06's gap, without excitons, local fields, phonons or spin–orbit coupling", "program": "dft", "known_error": "We have no test on magnets, and in our tests on 54 other crystals with direct gaps over 1.2 eV, it missed the refractive index measured below the gap by 3% on average."}, "notes": ["HSE06 can hold up moments and open a false gap in a compound that is really a metal, as many with one d electron or a mixed valence are.", "The onsets share the error of HSE06's gap. In our tests on 44 magnetic insulators of 3d metals, HSE06 missed the measured gap, mostly an edge of absorption, by 0.7 eV on average, and was usually too wide.", "Coordinates of k are in the reciprocal axes of the conventional cell.", "The remaining notes are on the crystal's structure and ground state.", "In our tests on oxides, the gap in r²SCAN with a U missed measured ones by 0.5 eV on average, and was about as often too wide as too narrow.", "r²SCAN+U can choose the wrong magnetic order, or give one to a crystal that really has none."], "caution": "Some of these results are doubtful; see the notes after them.", "structure": {"cell": {"a": 5.02, "b": 5.072, "c": 5.347, "alpha": 64.99, "beta": 62.2, "gamma": 60.46}, "sites": [["Mn", "1a", 0, 0, 0], ["Mn", "1a", 0.4987, 0.4999, 0.4978], ["Fe", "1a", 0.7085, 0.7131, 0.8799], ["Ga", "1a", 0.1969, 0.2099, 0.3847], ["O", "1a", 0.1105, 0.4174, 0.685], ["O", "1a", 0.2822, 0.9218, 0.191], ["O", "1a", 0.3997, 0.7957, 0.7041], ["O", "1a", 0.592, 0.2897, 0.208], ["O", "1a", 0.807, 0.0916, 0.7152], ["O", "1a", 0.8877, 0.5823, 0.2224]], "relaxed_in": "r²SCAN+U (U = 1.7 eV on Mn and 2.5 eV on Fe)", "starting_structure": "a calculated one from the Alexandria database"}, "values": {"refractive_index_at_long_wavelengths": 2.39, "electronic_permittivity": 5.73, "refractive_index_at_589_nm": 2.68, "refractive_index_at_589_nm_by_polarisation": {"at 39° from b": 2.5, "at 33° from c": 2.61, "at 6° from a": 2.92}, "birefringence_at_long_wavelengths": 0.192, "birefringence_at_589_nm": 0.425, "abbe_number": null, "onset_of_direct_absorption_at_1_per_μm_eV": 1.82, "onset_above_band_gap_eV": 0.04, "onset_of_direct_absorption_at_10_per_μm_eV": 2.55, "direct_absorption_at_589_nm_per_μm": 4.0, "efficiency_of_an_ideal_solar_cell_0.5_μm_thick_by_direct_absorption_percent": 25.5}, "ground_state": {"method": "r²SCAN+U", "program": "dft", "energy_above_hull_meV_per_atom": 43, "magnetic_order": "ferrimagnetic"}, "notes_on_the_results": {"notes": ["Every transition is moved up by 1.35 eV, which makes the least direct gap 1.81 eV, as in HSE06. The band gap in HSE06 is 1.78 eV, and without phonons nothing is absorbed between the two.", "The transition across r²SCAN+U's least direct gap, at a point near k = (0.67, 0.31, 0.33), is weak: its Kane energy 2|p|²/m is 0.07 eV, as a mean over polarisations. No transition at that point up to 3.0 eV higher has a mean Kane energy of 1 eV.", "Some polarisation reaches 1 per μm at 1.81 eV, and at 1.99 eV all of them do, a spread of 0.18 eV. The first polarisation lies at 54° from c and the last at 33° from b, 89° apart.", "Up to 9 eV, the mean ε₂, smoothed, has peaks of 5.1 at 2.8 eV and 5.2 at 6.0 eV.", "Light of 589 nm lies above the direct gap, so the index there is the real part of a complex one, which we haven't tested and which can change fast with the wavelength. The mean index rises by 0.2954 from 656 to 486 nm, for an Abbe number of 5.7, which doesn't count, since the crystal absorbs at or near those wavelengths.", "Sunlight (AM1.5G) offers 20.3 mA/cm² above the band gap of 1.78 eV, of which a film 500 nm thick on a mirror, with no reflection at its front, absorbs 18.8. With only the radiative loss of a perfect absorber with that gap, a film's efficiency would be 25.5%. That is as uncertain as the absorption near the edge.", "The shift exceeds the gap that it corrects, so the strength of the absorption near the edge is uncertain. Where that absorption is strong, the index is uncertain too, even at long wavelengths. In a magnet one shift for all transitions is crude, and those within an ion's own shell, which colour many such crystals, are missing."]}, "run_times": {"this_property": ["HSE06 single point with band energies (10 atoms, 4×4×4 k-mesh, bands at 3 k-points, spin-polarised): 50 s on 16 vCPUs (AMD EPYC).", "r²SCAN+U single point with independent-particle optics, 2 runs (10 atoms, 448 k-points, spin-polarised): 80 s (1 k-point for the optics, 27 empty bands) and 9.0 min (41 empty bands) on 16 vCPUs (AMD EPYC).", "Together these used 3.0 vCPU-hours."]}}